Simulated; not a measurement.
{"formula": "SrSb2F12", "space_group": "P-1", "property": "Mössbauer parameters", "of": {"nucleus": "121Sb"}, "method": {"name": "r²SCAN+rVV10", "program": "dft", "known_error": "In our tests its isomer shifts missed 16 measured ones by 0.5 mm/s on average, and its quadrupole couplings missed 83 measured ones of various elements, three of them Sb's, by 10% in the median."}, "notes": ["The parameters are for atoms at rest. Velocities are for the γ ray of 37.13 keV. The coupling is eQVzz, for the ground level's tabulated quadrupole moment Q of −543 mb (Stone, IAEA, INDC(NDS)-0833, 2021).", "The isomer shift is against InSb, from the density at the nucleus by a straight line that is fitted to the measured shifts of 16 sites. In our tests that line put InSb itself at +0.47 mm/s, and not at zero. How well it ranks similar crystals hasn't been tested.", "Spin–orbit coupling is left out, which can move the gradients at and beside Sb. In our tests it moved some heavy elements' by next to nothing, and Bi's in Bi₂Se₃ by over half.", "The remaining notes are on the crystal's structure and ground state.", "The gap of a halide in r²SCAN+rVV10 is typically 25 to 35% too narrow, by our tests."], "structure": {"cell": {"a": 4.785, "b": 4.815, "c": 8.762, "alpha": 100.91, "beta": 91.36, "gamma": 97.76}, "sites": [["Sr", "1a", 0, 0, 0], ["Sb", "2i", 0.4114, 0.3062, 0.7246], ["F", "2i", 0.1295, 0.4532, 0.8615], ["F", "2i", 0.1705, 0.9541, 0.717], ["F", "2i", 0.2404, 0.4049, 0.555], ["F", "2i", 0.3041, 0.8594, 0.3833], ["F", "2i", 0.3559, 0.3357, 0.2115], ["F", "2i", 0.4424, 0.7946, 0.0872]], "relaxed_in": "r²SCAN+rVV10", "starting_structure": "a calculated one from the Open Quantum Materials Database"}, "values": {"sites": {"Sb": {"isomer_shift_mm_per_s": 9.85, "quadrupole_coupling_mm_per_s": -1.56, "Vzz_1e21_V_per_m2": 3.56, "asymmetry": 0.61, "Vzz_axis": "at 78° to its shortest bond (to F)"}}}, "ground_state": {"method": "r²SCAN+rVV10", "program": "dft", "energy_above_hull_meV_per_atom": 0, "magnetic_order": "none"}, "notes_on_the_results": {"notes": ["By Löwdin's projections, Sb's valence shell holds 0.87 s and 1.47 p electrons, of which the p orbital along the axis of Vzz holds 0.49 electrons, and the two across it 0.49 each on average. These counts move charge from anions to cations, so they compare only between sites with like neighbours, and to about 0.03 electron. In our tests an imbalance of under 0.2 electron followed the gradient poorly. In a few test crystals an s electron was worth about −19 mm/s of shift, and a p electron +1.", "The remaining notes are on the crystal's structure and ground state.", "The crystal's relaxation began in space group P1 with 15 atoms in the primitive cell, and ended within 0.03 Å of the higher symmetry of space group P-1."]}, "run_times": {"this_property": ["r²SCAN+rVV10 single point with electric field gradients (15 atoms, 216 k-points): 18 s on 16 vCPUs (Intel Xeon).", "r²SCAN+rVV10 single point (15 atoms, 216 k-points): 21 s on 16 vCPUs (AMD EPYC).", "Together these used 10 vCPU-minutes."]}}